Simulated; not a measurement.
{"formula": "MgNi2", "space_group": "Fd-3m", "property": "magnetic ground state among collinear orders", "method": {"name": "r²SCAN", "program": "dft", "known_error": "On metals of V to Ni other than oxides and halides in our tests, it told rightly whether a magnet has a net moment or is an antiferromagnet in 82 of 96, made strong magnets' net moments 14% too large on average, and gave moments to 13 of 22 that have no magnetic order. Its competing phases and elements may have used any of our builds. Put on one zero, their energies agreed within 0.13 meV per atom in nine of ten, but about one magnetic run in fifty ended in another state."}, "notes": ["The moments are spins alone, and a site's is that within a sphere whose radius is about 0.4 of its atom's shortest bond.", "Moments that are too large can reverse the polarisation's sign, as they do in iron.", "In our tests r²SCAN made most magnetic metals' net moments too large, a few by over half. A weak moment can be several times too large, and even a large one may not be real."], "caution": "Some of these results are doubtful; see the notes after them.", "values": {"magnetic_order": "ferromagnetic", "kind_of_order_is_decided_in_this_method": true, "net_moment_μB_per_formula_unit": 0.58, "magnetisation_T": 0.18, "site_moments_μB": {"Ni": 0.33}, "spin_polarisation_at_fermi_level_percent": -34, "list_of_orders": [{"order": "parallel spins", "energy_meV_per_magnetic_atom": 0}, {"order": "no moments", "energy_meV_per_magnetic_atom": 5.8}]}, "structure": {"origin_choice": 2, "cell": {"a": 6.742}, "sites": [["Mg", "8a", 0.125, 0.125, 0.125], ["Ni", "16d", 0.5, 0.5, 0.5]], "relaxed_in": "r²SCAN", "starting_structure": "a calculated one from the Open Quantum Materials Database"}, "ground_state": {"method": "r²SCAN", "program": "dft", "energy_above_hull_meV_per_atom": 5}, "notes_on_the_results": {"notes": ["By their coarse meshes of k-points, the list's energies can be several meV off.", "The polarisation is averaged over about 0.1 eV, and is negative since it favours the minority spin.", "The crystal lies 5 meV per atom above another structure of this formula, a measured one (COD 2106100) in space group P6_3/mmc.", "DFT often gives a metal weak moments that the real one lacks, so this one's may not be real.", "This is the lowest state found from seven collinear starts. The list's distances and energies, per Ni, are from rougher runs with fewer k-points, on the structure relaxed from parallel spins. With the full k-points, and relaxed only where that promised a gain, the best other state lies 5.3 meV per Ni higher."]}}